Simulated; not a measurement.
{"formula": "Nd2O2(O2)", "space_group": "C2/m", "property": "relaxed structure and formation energy", "method": {"name": "r²SCAN", "program": "our DFT code", "known_error": "On compounds of trivalent lanthanides with 4f in the core in our tests, it missed measured volumes by 1.5% and five formation enthalpies by 0.1 eV per atom on average. Its competing phases and elements may have used any of our builds. Put on one zero, their energies agreed within 0.13 meV per atom in nine of ten, but about one magnetic run in fifty ended in another state."}, "notes": ["A learned potential took the relaxation's first steps, and DFT finished it. No distortion of lower symmetry was looked for, except any that an order of spins or orbitals brings, so the crystal may be unstable against one.", "The hull is built from a list of measured and predicted phases of these elements, in the same method. Most of those were relaxed by a learned potential and then loosely by DFT, which in a few left the potential's cell as it was.", "A label such as O1 counts that element's sites, in the structure's order.", "The formation energy is relative to double hcp Nd and O₂ molecules.", "Nd is calculated as trivalent, with its 4f electrons held in the core, so their moment and levels are left out. Its PAW file is pslibrary's, regenerated with an added f projector that was set by agreement with VASP.", "Holding 4f in the core leaves false steps in formation energy from one lanthanide to the next. In our tests against measurement, and relative to La₂O₃, the sesquioxides in plain r²SCAN are bound too weakly by 0.4 eV for each Pr, 0.25 for Nd and 0.1 for Sm, and too strongly by up to 0.1 for Tb to Er and 0.2 for Tm. Gd's and Lu's, with 4f in the valence, are 0.15 and 0.2 too weak on that scale. The steps are smaller in alloys. The energy above the hull mostly cancels these steps. A frozen 4f shell overstates the lanthanides' contraction. In our r²SCAN tests against measured cells, insulators' volumes were typically 2% too large with Pr or Nd and 1 to 2% too small with Dy to Tm, against 0.5% too large with Y, La or Lu.", "The gap in r²SCAN is usually too narrow, but the 4f levels that are left out, above all Pr's and Tb's, can really lie inside a wide gap, and make the real one narrower still."], "values": {"formation_energy_eV_per_atom": -3.076, "energy_above_hull_meV_per_atom": 0, "band_gap_eV": 4.04, "gap_is_direct": false, "least_direct_gap_eV": 4.33, "density_g_per_cm3": 6.69, "volume_Å3_per_atom": 14.58, "magnetic_order_without_4f_moments": "none", "dimensions_of_bonding": 3, "is_polar": false, "nearest_neighbours_Å": {"O–O": 1.49, "Nd–O": 2.35}, "neighbours": {"Nd": "8 O at 2.35 to 2.69 Å [distorted NdO₈ cube]", "O1": "4 Nd (1 at 2.35, 2 at 2.36 and 1 at 2.41 Å)", "O2": "1 O at 1.49 Å and 4 Nd (1 at 2.50, 2 at 2.58 and 1 at 2.69 Å)"}, "shortest_distances_of_other_pairs_Å": {"Nd–Nd": 3.74}, "lowest_mixture_of_other_formulas": [{"formula": "Nd2O3", "space_group": "Ia-3", "share_of_atoms": 0.833, "formation_energy_eV_per_atom": -3.616, "structure_is_from": "the Materials Project"}, {"formula": "O2", "space_group": "C2/m", "share_of_atoms": 0.167, "formation_energy_eV_per_atom": -0.028, "structure_is_from": "the Materials Project"}], "energy_above_that_mixture_meV_per_atom": -58}, "structure": {"cell": {"a": 6.719, "b": 4.035, "c": 6.518, "beta": 97.93}, "sites": [["Nd", "4i", 0.1984, 0, 0.2311], ["O", "4i", 0.1525, 0, 0.8583], ["O", "4i", 0.4226, 0, 0.5714]], "relaxed_in": "r²SCAN", "before_relaxation": {"source": "a calculated one from the Materials Project", "space_group": "C2/m", "cell": {"a": 6.711, "b": 4.033, "c": 6.509, "beta": 97.87}, "sites": [["Nd", "4i", 0.1985, 0, 0.2312], ["O", "4i", 0.1523, 0, 0.8583], ["O", "4i", 0.422, 0, 0.5721]]}}, "notes_on_the_results": {"notes": ["Through its 8 O, Nd shares edges with 12 Nd.", "Learned potentials relaxed some other structures of this formula and put them higher, and DFT didn't calculate them. The nearest are in space groups I4/mmm and Fm-3m, and are estimated to lie about 255 and 280 meV per atom higher.", "The relaxed crystal is itself among the listed phases, one from the Materials Project, and the Materials Project or the COD lists a sample in its space group.", "No moments survive from a start with parallel spins.", "The band gap is indirect, from the zone-boundary point k = (0.5, 0.5, −0.5) to a point near k = (0.99, 0.33, −0.51). The least direct gap lies at a point near k = (0.98, 0.31, −0.53). Here k is in the reciprocal axes of the conventional cell."]}, "run_times": {"relaxation_and_ground_state": ["The learned potential PET-OMat, first guess at the structure, which DFT may not use (6 atoms): 8 s on 4 vCPUs (AMD EPYC).", "Our DFT code, r²SCAN single point, 2 runs (6 atoms): 8 s (108 k-points, spin-polarised) and 11 s (486 k-points) on 4 vCPUs (AMD EPYC).", "Our DFT code, r²SCAN relaxation (6 atoms, 108 k-points, 8 steps): 12 s on 4 vCPUs (AMD EPYC).", "Our DFT code, r²SCAN single point with band energies, 4 runs (6 atoms, 108 k-points): from 7 s (bands at 23 k-points) to 12 s (bands at 197 k-points) on 4 vCPUs (AMD EPYC), summing to 33 s.", "Together these used 4.8 vCPU-minutes."]}}